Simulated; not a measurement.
{"formula": "Pa2PI2", "space_group": "P-3m1", "property": "optical response and colour of a metal", "method": {"name": "r²SCAN+rVV10", "program": "dft", "known_error": "In our tests on 21 metals, its reflectance near 633 nm missed the measured one by 4 percentage points in the median, but by 19 to 28 in copper, TiN and AuAl₂, and in an earlier test by 38 in VN."}, "notes": ["The spectrum is that of independent particles, without local fields or spin–orbit coupling. The free electrons' damping isn't calculated, but taken as 0.1 eV. The transitions between bands are smeared by 0.1 eV, and their lifetimes, which would smooth peaks and dips, are left out.", "A reflectance is a flat surface's at normal incidence, and the colour is that of its mirror reflection in daylight. They and ε are means over polarisations. The film is free-standing and has that mean ε, and the sunlight is AM1.5G. The sphere is far smaller than the wavelength, and a value for a range is a mean over photon energy. The dip is the lowest clear local minimum from 390 to 750 nm, and its place is only rough.", "These are the figures of the magnetic order that is given, and can change much with that order. The plasma energy and colour can be far off if the moments are false. Correlation, which makes the electrons of a narrow f band heavier, is left out, so the real plasma energies are probably lower. Local fields would change ε most for light polarised perpendicular to its layers. r²SCAN+rVV10 misplaces the f levels of Pa, so the transitions from or to them are unreliable.", "The lowest plasmon is taken as the first energy at which ε₁ rises through zero with an ε₂ under 2, or under 5 if that zero is sharp. The strongest peak of energy loss can lie far higher. Over 8 eV ε₁ often grazes zero, so the plasmon can be many eV wide, and another zero could have counted. Its energy hasn't been tested against measurement.", "The remaining notes are on the crystal's structure and ground state.", "Few compounds of Pa have been made, so a missing competing phase is likelier than usual.", "A partly filled 5f shell has several states in r²SCAN, and a calculation can end in one that is up to 0.1 eV per atom above the lowest, with another gap and another ranking of the magnetic orders. In our tests, r²SCAN's volumes for metals with moments on uranium, plutonium or americium ran from 6% too small to 15% too large.", "The ground state's moments on protactinium are the spins alone, without the orbital moments that spin–orbit coupling brings. The real moments on protactinium, and their order, may be quite different, and in many such metals they vanish.", "Without a U, r²SCAN+rVV10 can turn an insulating oxide or halide with moments into a metal."], "caution": "The crystal's structure or ground state is in some doubt; see the notes after the results.", "values": {"unscreened_plasma_energy_of_free_electrons_eV": 1.75, "least_unscreened_plasma_energy_over_polarisations_eV": 0.23, "polarisation_of_plasmon_and_onset": "across c", "lowest_plasmon_eV": 17.27, "interband_onset_eV": null, "reflectance_percent": {"450 nm": 31, "550 nm": 23, "633 nm": 28, "650 nm": 28}, "permittivity_at_633_nm": {"ε1": 4.2, "ε2": 6.0}, "dip_in_reflectance": {"wavelength_nm": 560, "reflectance_percent": 22}, "interband_ε2": {"0.5 eV": 27, "0.75 eV": 16, "1 eV": 12, "1.25 eV": 7.1, "1.5 eV": 6.4, "2 eV": 5.5, "3 eV": 5.2, "5 eV": 6.7}, "colour_CIELAB": {"L*": 57, "a*": 5, "b*": -7, "C*": 9}, "sunlight_absorbed_by_an_opaque_piece_percent": 67, "daylight_through_a_10_nm_film_percent": 60, "width_of_hyperbolic_range_eV": 0.0, "absorption_of_a_small_sphere_in_water_um2_per_um3": {"400 to 700 nm": 12, "700 to 1350 nm": 9.8}, "mean_interband_ε2_from_800_to_2500_nm": 12}, "structure": {"cell": {"a": 4.077, "c": 10.517}, "sites": [["Pa", "2d", "1/3", "2/3", 0.1313], ["P", "1a", 0, 0, 0], ["I", "2d", "1/3", "2/3", 0.6648]], "relaxed_in": "r²SCAN+rVV10", "starting_structure": "a calculated one from the Open Quantum Materials Database"}, "ground_state": {"method": "r²SCAN+rVV10", "program": "dft", "energy_above_hull_meV_per_atom": 5, "magnetic_order": "ferromagnetic", "kind_of_order_is_decided_in_this_method": false}, "notes_on_the_results": {"notes": ["The free electrons' plasma energy is 1.75 eV (2.1 across c and 0.2 along c). The plasmon is given for light polarised across c, where the crystal conducts best. That polarisation's ε₁ first rises through zero at 1.18 eV, but with an ε₂ of 8.3 that is too damped to count as a plasmon. The lowest zero that is sharp, or has little loss, is the plasmon at 17.27 eV.", "Up to 8 eV, the mean ε₂ of the transitions between bands has local peaks of 7.1 at 2.7 eV, 8.9 at 4.1 eV and 8.4 at 5.4 eV. For light polarised across c, the ε₂ of the transitions between bands is already over 1 at 0.3 eV, the lowest energy that is looked at, so no onset is given. A clear window, in which it stays under 1 just above the plasmon, is looked for only where the plasmon lies under 5 eV.", "At 633 nm, by axis, ε is 5.3 + 4.5i across c and 2.0 + 9.0i along c. Depending on the polarisation, it reflects 23% across c and 37% along c, a contrast of 13 points by the unrounded values.", "Between 0.5 and 5 eV, a small sphere of it in water absorbs with its most prominent peak at 3.10 eV, where its cross-section for each volume is 18 μm² per μm³ and ε is 3.2 + 5.9i for the polarisation that absorbs most. By 5 eV that cross-section has risen further, to 31. The sphere's plasmon needs ε₁ near −3.5 and a small ε₂.", "From 0.3 eV, the lowest energy that is looked at, to 1.17 eV, ε₁ is negative for one polarisation and positive for another, and that is the widest of several such stretches. But to count as hyperbolic it has to be larger in size than ε₂ in both, and no such range is 0.05 eV wide. Within that stretch it comes nearest at 0.72 eV, where ε is −10 + 18i across c and 18 + 15i along c.", "The remaining notes are on the crystal's structure and ground state.", "The magnetic order is undecided, since the lowest states are too close to rank with confidence. DFT often gives a metal weak moments that the real one lacks, so this one's may not be real.", "Spin–orbit coupling, which is left out, splits the 5f bands of protactinium, and DFT can miss strong correlation in them, so the real states at the Fermi level may be quite different."]}, "run_times": {"this_property": ["r²SCAN+rVV10 single point with independent-particle optics (5 atoms, 576 k-points, 66 empty bands, k·p interpolation between the k-points, spin-polarised): 62 min on 4 vCPUs (Intel Xeon)."]}}